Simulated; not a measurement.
{"formula": "Rb2PtNpO6", "space_group": "I4/mmm", "property": "magnetic ordering temperature, exchange couplings and magnons", "method": {"name": "r²SCAN linear response, with a classical Monte Carlo", "program": "The DFT code and UppASD 6.0.2", "known_error": "Our tests had too few crystals with such spins to give its error, but a weak ferromagnet's temperature can be over ten times too high."}, "notes": ["These values belong to the calculated collinear order, which may well not be the real one, and another order would have others.", "The spins are turned slightly, with all the electrons free to relax, and the energy is mapped on E = −Σ J e·e over pairs of unit vectors, so a positive J favours parallel spins.", "The response is on a k-mesh of 600 points, with 112 empty bands and a smearing of 0.1 eV.", "The Curie–Weiss temperature is much rougher than an ordering temperature, and can have the wrong sign where couplings compete.", "An element's sites are numbered as they come in the structure.", "The remaining notes are on the crystal's structure and ground state.", "A partly filled 5f shell has several states in r²SCAN, and a calculation can end in one that is up to 0.1 eV per atom above the lowest, with another gap and another ranking of the magnetic orders.", "The ground state's moments on neptunium are the spins alone, without the orbital moments that spin–orbit coupling brings. The real moments on neptunium, and their order, may be quite different, or they may vanish.", "r²SCAN puts the filled 5f levels of neptunium too high and the empty ones too low, which can close a gap, and then makes its magnetic order unreliable.", "Without a U, r²SCAN can turn an insulating oxide or halide with moments into a metal.", "The magnetic orders were compared without spin–orbit coupling, which is strong on Pt, and can change which is lowest.", "r²SCAN can give a metal moments that are too large, or that the real one lacks, and can choose the wrong order."], "caution": "Some of these results are doubtful; see the notes after them.", "structure": {"cell": {"a": 5.739, "c": 10.24}, "sites": [["Rb", "4d", 0, 0.5, 0.25], ["Pt", "2a", 0, 0, 0], ["Np", "2b", 0, 0, 0.5], ["O", "4e", 0, 0, 0.3199], ["O", "8h", 0.2372, 0.2372, 0]], "relaxed_in": "r²SCAN", "starting_structure": "a calculated one from the Alexandria database"}, "values": {"curie_temperature_K": null}, "ground_state": {"method": "r²SCAN", "program": "dft", "energy_above_hull_meV_per_atom": 91, "magnetic_order": "ferrimagnetic"}, "notes_on_the_results": {"notes": ["Because of the f moments of Np, none of the figures below is given as a value.", "An oxide or a halide without a gap is often a false metal, whose couplings can be far from the real crystal's.", "In this calculation it is a metal. Its spins are Pt 0.46 and Np 0.39 μB, within atomic spheres. The moment on O2 (0.24 μB) counts as induced, and not as a spin. Spin–orbit coupling is left out, and the functional describes the f moments of Np badly, so what follows may be far from the truth.", "The chief couplings in meV, each with the first atom's number of such neighbours and how their spins lie: Pt–Np −25.3 (2 at 4.06 Å, opposed), −16.0 (2 at 4.06 Å, opposed); Pt–Pt +9.8 (4 at 5.74 Å, parallel), +0.11 (4 at 6.53 Å, parallel), +0.07 (4 at 6.53 Å, parallel); Np–Np −3.7 (4 at 5.74 Å, parallel). They are chosen by strength, number and nearness, and the strongest left out is Pt–Pt +2.9 (2 at 8.12 Å, parallel), +0.3 (2 at 8.12 Å, parallel).", "All of one atom's couplings add up to: Pt +126, Np +68.7 meV. In such a sum each counts as positive where it favours this order. The model fades them out between 7 and 14 Å, and each sum is of the faded ones, though the chief couplings are given whole. Pairs that the crystal's symmetry relates have different couplings in this order, which no Heisenberg model on a rigid lattice would give. The couplings are therefore averaged for all but the magnons, and then add up to: Pt +126, Np +68.7 meV. In the model, parallel spins lie 81 meV per spin above this order, with the structure held.", "In the model this order is stable against every small turn, so no spiral, canting or other order lies lower.", "In a classical Monte Carlo (UppASD) it orders at 215 K, against 396 K in mean field. In one direction its order has next to no stiffness, since its layers or chains are hardly coupled or since couplings cancel, and a lone layer or chain of such spins never quite orders. So the Monte Carlo's figure is only an estimate: the temperature at which the order spreads across the finite sample that was simulated, or across one of its layers. Whether and where the real crystal orders would depend on its anisotropy and on quantum fluctuations, which are left out. The Curie–Weiss temperature is −230 K. In a ferrimagnet the Curie–Weiss temperature describes only the susceptibility far above the transition, and says little about the transition itself.", "Magnons, by UppASD's linear spin-wave theory without anisotropy: their band is 688 meV wide, and the long waves' energy doesn't go as the square of their wavevector, so no stiffness is given for them. The higher magnons would be broadened by the electrons' spin flips. The model holds these small moments at a fixed size, so its magnons may be far off.", "The remaining notes are on the crystal's structure and ground state.", "A distortion to a lower symmetry strains the crystal by up to 0.3% and shifts atoms by up to 0.03 Å, which is averaged out in the structure that is given.", "Spin–orbit coupling takes the ground state's density of states at the Fermi level from 0.23 to 0.29 per eV per atom."]}, "run_times": {"this_property": ["r²SCAN single point (10 atoms, 96 k-points, spin-polarised, light settings): 23 s on 4 vCPUs (Intel Xeon).", "r²SCAN single point with exchange couplings (10 atoms, 600 k-points, spin-polarised): 17 min on 16 vCPUs (Intel Xeon).", "UppASD, classical Heisenberg Monte Carlo temperature scan with the model's ground state and spin waves (2 spins and 152 couplings per cell, supercells of some thousands of spins): 28 s on 16 vCPUs (AMD EPYC).", "Together these used 4.6 vCPU-hours."]}}